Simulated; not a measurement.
{"formula": "Sc6P2S3", "space_group": "C2/m", "property": "relaxed structure and formation energy", "method": {"name": "r²SCAN", "program": "dft", "known_error": "On compounds other than oxides and halides in our tests, it missed measured formation enthalpies by 0.06 eV per atom and volumes by 1.6% on average. Its competing phases and elements may have used any of our builds. Put on one zero, their energies agreed within 0.13 meV per atom in nine of ten, but about one magnetic run in fifty ended in another state."}, "notes": ["A learned potential took the relaxation's first steps, and DFT finished it. No distortion of lower symmetry was looked for, except any that an order of spins or orbitals brings, so the crystal may be unstable against one.", "The hull is built from a list of measured and predicted phases of these elements, in the same method. Most of those were relaxed by a learned potential and then loosely by DFT, which in a few left the potential's cell as it was.", "In our tests the cohesive energies of 22 transition metals missed by 0.4 eV per atom on average, and a compound carries its elements' errors in proportion.", "The states at the Fermi level are averaged over about 0.1 eV.", "A label such as Sc1 counts that element's sites, in the structure's order.", "The formation energy is relative to hcp Sc (ferromagnetic in r²SCAN, unlike the real metal; the moments lower that metal by about 40 meV per Sc atom), black P (measured enthalpies usually start from red P or else from white P, which lies higher) and orthorhombic S₈.", "Our list of phases has no other structure of this formula, so none was compared."], "values": {"formation_energy_eV_per_atom": -1.806, "energy_above_hull_meV_per_atom": 13, "cohesive_energy_eV_per_atom": 5.42, "band_gap_eV": 0.0, "states_at_fermi_level_per_eV_per_atom": 0.46, "unenhanced_sommerfeld_coefficient_mJ_per_K2_per_mol_of_atoms": 1.08, "density_g_per_cm3": 3.36, "volume_Å3_per_atom": 19.23, "magnetic_order": "none", "dimensions_of_bonding": 3, "is_polar": false, "nearest_neighbours_Å": {"Sc–S": 2.55, "Sc–P": 2.57}, "neighbours": {"Sc1": "3 S (1 at 2.55 and 2 at 2.62 Å), 2 P at 2.58 Å and 12 Sc at 3.61 to 3.78 Å", "Sc2": "3 S (1 at 2.57 and 2 at 2.64 Å), 2 P at 2.57 Å and 12 Sc at 3.59 to 3.78 Å", "P": "6 Sc (4 at 2.57 and 2 at 2.58 Å)", "S1": "6 Sc (2 at 2.55 and 4 at 2.64 Å)", "S2": "6 Sc (2 at 2.57, 2 at 2.62 and 2 at 2.64 Å)"}, "lowest_mixture_of_other_formulas": [{"formula": "Sc3PS2", "space_group": "Immm", "share_of_atoms": 0.545, "formation_energy_eV_per_atom": -2.025, "structure_is_from": "Alexandria"}, {"formula": "Sc2PS", "space_group": "R-3m", "share_of_atoms": 0.364, "formation_energy_eV_per_atom": -1.966, "structure_is_by_analogy": true}, {"formula": "Sc", "share_of_atoms": 0.091}], "energy_above_that_mixture_meV_per_atom": 13}, "structure": {"cell": {"a": 6.362, "b": 11.001, "c": 6.406, "beta": 109.33}, "sites": [["Sc", "4i", 0.2406, 0, 0.2502], ["Sc", "8j", 0.2453, 0.1717, 0.7523], ["P", "4g", 0, 0.1665, 0], ["S", "2c", 0, 0, 0.5], ["S", "4h", 0, 0.3346, 0.5]], "relaxed_in": "r²SCAN", "before_relaxation": {"source": "a calculated one from the Alexandria database", "space_group": "C2/m", "cell": {"a": 6.365, "b": 11.017, "c": 6.412, "beta": 109.32}, "sites": [["Sc", "4i", 0.2405, 0, 0.251], ["Sc", "8j", 0.2453, 0.1717, 0.7524], ["P", "4g", 0, 0.1663, 0], ["S", "2c", 0, 0, 0.5], ["S", "4h", 0, 0.3345, 0.5]]}}, "notes_on_the_results": {"notes": ["Through its 2 P and 3 S, each Sc shares edges with 8 Sc, and corners with 9 Sc (Sc–P/S–Sc 92 to 180°).", "The relaxed crystal is itself among the listed phases, one from Alexandria.", "No lower state came from starting with parallel spins."]}, "run_times": {"relaxation_and_ground_state": ["The learned potential PET-MAD, first guess at the structure, which DFT may not use (11 atoms): 17 s on 4 vCPUs (AMD EPYC).", "r²SCAN single point, 2 runs (11 atoms): 13 s (36 k-points, spin-polarised) and 14 s (180 k-points, light settings) on 4 vCPUs (AMD EPYC).", "r²SCAN single point, 3 runs (11 atoms): from 8 s (8×8×8 k-mesh) to 10 s (180 k-points, spin-polarised, light settings) on 16 vCPUs (AMD EPYC), summing to 28 s.", "r²SCAN relaxation (11 atoms, 192 k-points, 6 steps): 12 s on 16 vCPUs (AMD EPYC).", "r²SCAN single point with band energies (11 atoms, 6×6×6 k-mesh, bands at 306 k-points): 12 s on 16 vCPUs (AMD EPYC).", "Together these used 17 vCPU-minutes."]}}